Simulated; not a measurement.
{"formula": "Ba4GaBi", "space_group": "C2/c", "property": "plasma frequency and Fermi velocity", "method": {"name": "r²SCAN", "program": "The DFT code and BoltzTraP2 26.3.1", "known_error": "In our tests on 28 metals, its plasma frequencies missed the measured ones by 13% in the median and were mostly too high, most of all in the magnets Fe and FeSn, at 1.7 and 2.6 times the measured."}, "notes": ["BoltzTraP2 interpolated the bands from 295 irreducible k-points. The sums over the Fermi surface are at 300 K, without spin–orbit coupling. The plasma frequency is Drude's, unscreened. All electrons are taken to have one mean free path λ, which isn't calculated. Correlations that make electrons heavier are left out.", "These are the figures of the magnetic order that is given, and can change much with that order."], "caution": "The crystal's structure or ground state is in some doubt; see the notes after the results.", "structure": {"cell": {"a": 10.825, "b": 15.547, "c": 7.813, "beta": 121.76}, "sites": [["Ba", "8f", 0.1174, 0.1742, 0.084], ["Ba", "8f", 0.2057, 0.4403, 0.2846], ["Ga", "4e", 0, 0.9987, 0.25], ["Bi", "4e", 0, 0.6345, 0.25]], "relaxed_in": "r²SCAN", "starting_structure": "a calculated one from the Alexandria database"}, "values": {"plasma_frequency_eV": 1.22, "rms_fermi_velocity_1e5_m_per_s": 2.53, "resistivity_times_mean_free_path_1e-16_ohm_m2": 92.5, "lowest_plasma_frequency_eV": 1.03, "highest_plasma_frequency_eV": 1.44, "resistivity_times_mean_free_path_along_best_axis_1e-16_ohm_m2": 65.2, "resistivity_times_mean_free_path_along_worst_axis_1e-16_ohm_m2": 124, "spin_polarisation_of_current_percent": 9}, "ground_state": {"method": "r²SCAN", "program": "dft", "energy_above_hull_meV_per_atom": 41, "magnetic_order": "ferromagnetic", "kind_of_order_is_decided_in_this_method": false}, "notes_on_the_results": {"notes": ["The plasma frequency is 1.44 eV at 10° from [10−1], 1.15 along b and 1.03 at 12° from [101], with a root mean square of 1.22.", "The resistivity times λ is 65.2 × 10⁻¹⁶ Ω m² at 18° from c, 111 along b and 124 at 18° from the normal to the bc plane, with a harmonic mean of 92.5.", "The mean plasma frequency is 0.90 eV for the majority spin and 0.82 eV for the minority spin, which add in squares. In these sums the two spins have 0.27 and 0.14 states per eV and atom, with root-mean-square velocities of 2.30 and 2.91 × 10⁵ m/s. With one relaxation time, the current's spin polarisation is 9%, in favour of the majority spin.", "The remaining notes are on the crystal's structure and ground state.", "The magnetic order is undecided, since a rougher run with opposed spins, which are slight within the atomic spheres, ended near or below parallel spins and wasn't followed up. DFT often gives a metal weak moments that the real one lacks, so this one's may not be real."]}, "run_times": {"this_property": ["r²SCAN single point with band energies, 5 runs (12 atoms, 160 k-points, spin-polarised): from 1.7 min (bands at 48 k-points) to 4.1 min (bands at 320 k-points) on 16 vCPUs (AMD EPYC), summing to 15 min.", "BoltzTraP2, band interpolation and Boltzmann transport, 3 runs (12 atoms): from 2 s (14 bands, 48 irreducible k-points) to 3 s (15 bands, 295 irreducible k-points) on 4 vCPUs (AMD EPYC), summing to 8 s.", "Together these used 4.1 vCPU-hours."]}}